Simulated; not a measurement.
{"material": "amorphous Sn₃₆In₃₄Hf₃₀ oxide", "family": "amorphous oxide semiconductors", "design": {"base": "Sn", "second": "In", "second_percent": 34, "third": "Hf", "third_percent": 30, "fourth": null, "fourth_percent": 0}, "nominal_atomic_percent": {"Hf": 10.6, "In": 12.01, "O": 64.66, "Sn": 12.72}, "method": "The learned potential PET-MAD-S 1.6 cooled 6 melts of about 100 atoms (starting temperature 4200 to 4500 K) at 92 to 300 K/ps, with its pressure corrected to DFT's, to 45% of their starting temperature, and then to 300 K in a few ps. r²SCAN+rVV10 then relaxed each glass's atoms and volume at 0 K. Springs kept the hot anions from pairing. So fast a quench leaves more disorder than a real glass has, and the composition may really crystallise or unmix. VASP then calculated the cells in r²SCAN+rVV10 at one k-point, without spin. A cell counts as relaxed if no force is over 0.15 eV/Å. A learned potential proposes how the ions follow a strain or a field, and directions in which it slides are pinned. That can leave one cell's modulus a fifth too high. The moduli are Voigt's averages, an upper bound. Neighbours are counted within 1.32 times the cation's usual distance to its three nearest anions, and their means are over the cations. The mean bond length averages each kind of bond's median. The formation energy is from the elements' crystals and molecules, whose runs had their own cutoff and k-meshes, with no correction. The electrons' responses are plain r²SCAN's. ε∞ is from our DFT code, by perturbation theory on a 3×3×3 mesh, with the cells as VASP had relaxed them. The ions' part of κ is VASP's, with Born charges from a finite field at one k-point. The spectrum is VASP's, of independent electrons on a 3×3×3 mesh, with the empty bands raised by HSE06's shift. Tauc's line is fitted where α is 30,000 to 200,000 per cm, and no gap is given where it ends well below the cells' lowest transitions. The index is at 633 nm, from our DFT code's ε∞, with that spectrum's dispersion.", "check_against_measurements": {"summary": "Against measurements on dense films and bulk glasses of oxides and oxynitrides, this method's mean error, and its root-mean-square error in a change, were: density 1% low and 5% (45 cases); Young's modulus 18% low and 21% (29 cases); index 1% high and 3% (34 cases); dielectric constant κ 3% low and 37% (76 cases); Tauc gap 13% low and 23% (31 cases, and 1 with no value). Over amorphous materials of all sorts, they were 1% high and 2% for 50 bond lengths, and 1% high and 13% for 53 coordination numbers. No formation energy or thermal conductivity was compared. Those cases had ε∞ from VASP's finite field at one k-point, so the index and κ with our DFT code's ε∞ haven't been compared with measurements.", "properties": {"density": {"bar": "met", "least_change_taken_as_resolved": "12%"}, "Young's modulus": {"bar": "missed, with an error in a change of 21% (23% among films), against a bar of 11% and 64% for predicting no change", "least_change_taken_as_resolved": "26%"}, "refractive index": {"bar": "missed, with an error in a change of 4.1% among films, against a bar of 3.5% and 19% for predicting no change", "least_change_taken_as_resolved": "7%"}, "dielectric constant κ": {"bar": "missed, with an error in a change of 37% (45% among films), against a bar of 15% and 90% for predicting no change", "least_change_taken_as_resolved": "57%"}, "mean bond length": {"bar": "missed, with an error in a change of 2.7% among films, against a bar of 2% and 22% for predicting no change", "least_change_taken_as_resolved": "4%"}, "mean coordination number": {"bar": "missed, with an error in a change of 13% (15% among films), against a bar of 10% and 69% for predicting no change", "least_change_taken_as_resolved": "17%"}}}, "density_g_per_cm3": {"mean": 7.48, "standard_error": 0.045, "cells": 6}, "youngs_modulus_gpa": {"mean": 126.486, "standard_error": 5.2, "cells": 5}, "refractive_index": {"mean": 2.101, "standard_error": 0.01, "cells": 4}, "static_dielectric_constant": {"mean": 16.969, "standard_error": 0.37, "cells": 4}, "mean_coordination": {"mean": 5.981, "standard_error": 0.054, "cells": 6}, "mean_bond_length_angstrom": {"mean": 2.108, "standard_error": 0.004, "cells": 6}, "formation_energy_ev_per_atom": {"mean": -2.378, "standard_error": 0.006, "cells": 6}, "reuss_lower_bound_on_youngs_modulus_gpa": 116.046, "neighbours": {"Hf": {"O": {"number": 6.406, "median_distance_angstrom": 2.112}}, "In": {"O": {"number": 5.764, "median_distance_angstrom": 2.155}}, "O": {"Hf": {"number": 1.051, "median_distance_angstrom": 2.112}, "In": {"number": 1.064, "median_distance_angstrom": 2.155}, "Sn": {"number": 1.151, "median_distance_angstrom": 2.06}}, "Sn": {"O": {"number": 5.831, "median_distance_angstrom": 2.06}}}, "notes_on_the_results": {"remarks": ["1 of the 6 melts showed Bragg peaks at first, and ended amorphous only when cooled again, faster.", "Cell 1 gave no elastic constants. They came out unstable, which this method's noise can cause.", "HSE06's highest filled and lowest empty levels at Γ, which may be a defect's, lie 2.98, 3.20, 3.19, 2.86 eV apart in the cells. It puts the six levels on each side of the gap 1.09 eV further apart, on average, than r²SCAN does.", "No Tauc gap is given, since the fitted line ends below the cells' lowest transitions.", "The cells' own indices are 2.099, 2.117, 2.073, 2.113, and those cells' mean density is 7.445 g/cm³."]}, "run_times": ["r²SCAN response to a field in our DFT code, 4 runs (99 to 102 atoms): 33 to 34 s each on one H100."]}